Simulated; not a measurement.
{"what": "The passage of one Ir atom through monolayer h-BN with no defect, at 2% biaxial tension.", "series": ["Metals through monolayer h-BN with no defect, at 2% biaxial tension (the metal changes)", "Ir through monolayer h-BN with no defect, under biaxial tension (the strain changes)"], "method": "Plane-wave PAW DFT in our DFT code, with a smooth cutoff about 570 eV, Gaussian smearing of 0.01 eV, a dipole correction and a search for lower electronic states at each minimum and top. Structures, and every value that names no other method, are from r²SCAN+rVV10 on Γ alone, at its own lattice constant. The values of HSE06+rVV10, rev-vdW-DF2, RPBE are single points at those structures, and not their own minima or saddles. HSE06's rVV10 has our DFT code's own fitted damping. RPBE has no dispersion. The periodic cell is neutral, with one guest, and the sheet free-standing, with no substrate, metal film or field. Energies are static, with no zero-point or thermal terms, and with collinear spin and no spin–orbit coupling.", "search": "The learned potential PET-MAD-S 1.6 proposed the structures: it dropped the atom on up to ten spots of each face (or of one, where they're alike) and put it at 16 random places in the sheet, all within 2.3 Å of the cell's middle, and relaxed 4 ways through, of which 1 had its minima relaxed in DFT. The minima and tops given here were then relaxed in r²SCAN+rVV10, with every atom free and the cell fixed, the tops by a climbing elastic band. The atom was also dropped on any of the usual sites that those lacked in r²SCAN+rVV10 itself. The path is the lowest over all those hops, which may be joined through copies by symmetry. Hops that looked far lower than the highest weren't climbed. No path was tried on which the atom stays behind in place of one of the sheet's, so a lower route may exist.", "lab_check": "The barriers are unchecked, as we found no measured one for a metal's passage through a known opening. Against related measurements, mostly on supported sheets or bulk crystals, r²SCAN+rVV10 missed two of our marks. Taking a top under the free atom's energy plus 0.3 eV as passable, it gave 4 of 5 reported outcomes (3 of them inferred with DFT's help), but not the only one that was blocked, Au at bilayer silica. For K on graphene it gave a binding 46% (0.46 eV) stronger, and a height just over 7% lower, than those on graphite, against marks of 25% and 7%. It met our marks on 6 bond lengths in graphene's holes (1.2% off on average; 4 are EXAFS fits of N-doped carbon powders) and on adatoms' sites and magnetism (5 of 6 right, but not Co's site).", "known_errors": "The search can miss a lower path or minimum. A second one, with other random starts and twice the effort, moved 5 of 58 random cases' barriers by over 0.1 eV: one down by 0.4 eV (53%), and four up by 8 to 14%. Another learned potential led DFT to a barrier over 0.1 eV lower in 2 of 27 (by 4 to 5%), and to such a deeper minimum in 1 of 28 (by 7% of its binding). Cells about twice as large moved 10 barriers by 0.05 eV on average (1.5% of their mean, but 45% of the smallest), and their binding energies by up to 7%, though the cases that depend most on the k-mesh weren't among them. In 4 cases VASP, on the same structures, differed by up to 0.02 eV in the barrier (at most 8%) and up to 0.13 eV in the binding energy (29% of that one).", "definitions": "A minimum counts if the guest has pulled none of the sheet's atoms from its place, or else only where no other was found. A landing is the lowest such one that an atom dropped from that side relaxed into, which can lie within the sheet, or at which the proposed paths stopped at over 0.5 Å from the middle on that side, if the way from there has the same top. A barrier is the path's top over that landing, so it leaves out the energy to get away again afterwards. The binding energy is the free atom's and the empty sheet's, less that of the deepest minimum that counts, which needn't lie on the path. A height is over the sheet's middle plane, as that lies about the atom. The solid metal is fcc Ir.", "empty_sheet": {"cell": "B36N36", "unstrained_lattice_constant_A": 2.499, "faces_are_alike": true, "widest_straight_channel_radius_to_the_nuclei_A": 1.47, "buckling_A": 0.0, "cell_moment_muB": {"r²SCAN+rVV10": 0.0, "HSE06+rVV10": 0.0, "rev-vdW-DF2": 0.0, "RPBE": 0.0}, "highest_filled_and_lowest_empty_level_from_the_upper_vacuum_eV": {"r²SCAN+rVV10": [-6.12, -0.92], "HSE06+rVV10": [-6.66, -1.05]}}, "free_atom_moment_muB": {"r²SCAN+rVV10": 3.0, "HSE06+rVV10": 3.0, "rev-vdW-DF2": 3.0, "RPBE": 3.0}, "outcome": "In r²SCAN+rVV10 the cell's moment is 3 μB at the upper landing and 1 at the top, so the barrier assumes that the spin changes freely on the way.", "energies": {"barrier_from_above_eV": {"r²SCAN+rVV10": 4.39, "HSE06+rVV10": 4.57, "rev-vdW-DF2": 3.98, "RPBE": 4.09}, "binding_energy_eV": {"r²SCAN+rVV10": 1.19, "HSE06+rVV10": 1.01, "rev-vdW-DF2": 1.11, "RPBE": 0.36}, "top_over_the_free_atom_eV": {"r²SCAN+rVV10": 3.2, "HSE06+rVV10": 3.56, "rev-vdW-DF2": 2.86, "RPBE": 3.73}, "deepest_minimum_over_the_solid_metal_eV": {"r²SCAN+rVV10": 6.4}, "top_over_the_solid_metal_eV": {"r²SCAN+rVV10": 10.78}}, "agreement": {"barrier_from_above": "The 4 functionals span 0.59 eV (13% of r²SCAN+rVV10's value), and agree on the sign.", "binding_energy": "The 4 functionals span 0.83 eV (70% of r²SCAN+rVV10's value), and agree on the sign.", "top_over_the_free_atom": "The 4 functionals span 0.87 eV (27% of r²SCAN+rVV10's value), and agree on the sign."}, "rates": {"about": "log₁₀ of the passages a second of an atom at the upper landing, by Arrhenius's law with an assumed, and not calculated, attempt frequency of 10¹³ per second. It leaves out getting away on the far side, and the atom's leaving by easier ways.", "at_100_C": {"r²SCAN+rVV10": -46.3, "HSE06+rVV10": -48.7, "rev-vdW-DF2": -40.8, "RPBE": -42.2, "spread_in_decades": 8.0}, "at_400_C": {"r²SCAN+rVV10": -19.9, "HSE06+rVV10": -21.2, "rev-vdW-DF2": -16.8, "RPBE": -17.6, "spread_in_decades": 4.4}}, "landing_from_above": {"height_A": 1.9, "nearest_neighbours_A": {"B": [2.39, 2.4, 2.4], "N": [2.45, 2.45, 2.45]}, "guest_hirshfeld_moment_muB": 2.58, "guest_bader_charge_e": -0.05, "largest_move_of_a_sheet_atom_A": 0.07, "cell_moment_muB": {"r²SCAN+rVV10": 3.0, "HSE06+rVV10": 3.0, "rev-vdW-DF2": 3.0, "RPBE": 3.0}, "highest_filled_and_lowest_empty_level_from_the_upper_vacuum_eV": {"r²SCAN+rVV10": [-4.98, -3.25], "HSE06+rVV10": [-5.01, -2.67]}}, "top_of_the_path": {"height_A": 0.12, "nearest_neighbours_A": {"B": [1.9, 2.0], "N": [1.92, 2.1]}, "guest_hirshfeld_moment_muB": 0.64, "guest_bader_charge_e": -0.11, "sheet_bonds_opened": ["B–N from 1.47 to 2.99 Å", "B–N from 1.47 to 3.39 Å"], "largest_move_of_a_sheet_atom_A": 1.93, "cell_moment_muB": {"r²SCAN+rVV10": 1.0, "HSE06+rVV10": 1.0, "rev-vdW-DF2": 1.0, "RPBE": 1.0}, "highest_filled_and_lowest_empty_level_from_the_upper_vacuum_eV": {"r²SCAN+rVV10": [-5.12, -3.82], "HSE06+rVV10": [-5.69, -3.37]}, "energy_of_bending_the_sheet_alone_eV": 11.2}, "path": {"about": "From above to below, in r²SCAN+rVV10. Energies count from the landing from above, and the images' include the smearing's entropy.", "steps": [{"minimum_eV": 0.0, "height_A": 1.9, "nearest_neighbours_A": {"B": [2.39, 2.4, 2.4], "N": [2.45, 2.45, 2.45]}}, {"hop": "not climbed, as it looked far lower than the highest"}, {"minimum_eV": 0.02, "height_A": 1.99, "nearest_neighbours_A": {"N": [2.03], "B": [2.41]}}, {"hop": "climbed", "top_eV": 3.91, "images_height_A": [1.99, 1.91, 1.99, 1.96, 1.49, 1.05], "images_eV": [0.02, 0.44, 0.03, 0.79, 3.91, 3.32], "images_cell_moment_muB": [1.0, 1.0, 1.0, 1.0, 1.0, 1.0], "its_dips_relaxed": [{"minimum_eV": 0.03, "height_A": 1.99, "nearest_neighbours_A": {"N": [2.03], "B": [2.4]}}]}, {"minimum_eV": 3.32, "height_A": 1.05, "nearest_neighbours_A": {"B": [1.91, 2.0, 2.41], "N": [1.97, 2.06]}}, {"hop": "climbed", "top_eV": 4.39, "images_height_A": [1.05, 0.86, 0.12, -0.91, -1.36, -1.63, -1.9, -1.99], "images_eV": [3.32, 3.41, 4.39, 3.92, 3.62, 2.23, 0.23, 0.03], "images_cell_moment_muB": [1.0, 1.0, 1.0, 1.0, 1.0, 1.0, 1.0, 1.0]}, {"minimum_eV": 0.03, "height_A": -1.99, "nearest_neighbours_A": {"N": [2.03], "B": [2.4]}}, {"hop": "not climbed, as it looked far lower than the highest"}, {"minimum_eV": 0.0, "height_A": -1.9, "nearest_neighbours_A": {"B": [2.39, 2.4, 2.4], "N": [2.45, 2.45, 2.45]}}]}, "structures": {"about": "Cartesian positions in Å, from r²SCAN+rVV10, of the guest and of 24 of the sheet's atoms about its way.", "cell": [[15.296, 0.0, 0.0], [-7.648, 13.247, 0.0], [0.0, 0.0, 14.0]], "empty": ["B 0.00 1.47 0.00", "N 1.27 0.74 0.00", "B -1.27 3.68 0.00", "N 0.00 2.94 0.00", "B 2.55 -2.94 0.00", "B 1.27 -0.74 0.00", "N 2.55 -1.47 0.00", "B 2.55 1.47 0.00", "N 3.82 0.74 0.00", "B 1.27 3.68 0.00", "N 2.55 2.94 0.00", "B 3.82 -0.74 0.00", "N -3.82 0.74 0.00", "B -2.55 -2.94 0.00", "N -1.27 -3.68 0.00", "B -3.82 -0.74 0.00", "N -2.55 -1.47 0.00", "B -2.55 1.47 0.00", "N -1.27 0.74 0.00", "N -2.55 2.94 0.00", "B 0.00 -2.94 0.00", "N 1.27 -3.68 0.00", "B -1.27 -0.74 0.00", "N 0.00 -1.47 0.00"], "landing_from_above": ["Ir 0.00 0.00 1.88", "B 0.00 1.49 0.01", "N 1.28 0.74 -0.06", "B -1.28 3.69 0.00", "N 0.00 2.96 -0.01", "B 2.56 -2.95 0.00", "B 1.29 -0.75 0.01", "N 2.56 -1.48 -0.01", "B 2.57 1.48 -0.01", "N 3.83 0.74 0.00", "B 1.27 3.69 0.00", "N 2.55 2.95 0.00", "B 3.83 -0.74 0.00", "N -3.83 0.74 0.00", "B -2.56 -2.95 0.00", "N -1.28 -3.68 0.00", "B -3.83 -0.74 0.00", "N -2.56 -1.48 -0.01", "B -2.57 1.48 -0.01", "N -1.28 0.74 -0.07", "N -2.55 2.95 0.00", "B 0.00 -2.96 -0.01", "N 1.28 -3.68 0.00", "B -1.29 -0.75 0.01", "N 0.00 -1.48 -0.07"], "top_of_the_path": ["Ir -0.73 -0.19 0.48", "B 0.29 1.47 0.00", "N 1.47 0.77 -0.52", "B -1.25 3.61 0.17", "N 0.08 2.91 0.05", "B 2.62 -2.96 -0.24", "B 1.46 -0.75 -0.49", "N 2.69 -1.49 -0.35", "B 2.69 1.50 -0.38", "N 3.93 0.74 -0.33", "B 1.34 3.67 -0.09", "N 2.63 2.97 -0.22", "B 3.93 -0.73 -0.31", "N -3.97 0.72 0.32", "B -2.61 -2.95 0.43", "N -1.26 -3.58 0.15", "B -4.03 -0.75 0.43", "N -2.92 -1.59 1.02", "B -2.78 1.51 0.76", "N -2.03 0.82 1.78", "N -2.56 2.92 0.31", "B 0.06 -2.91 -0.17", "N 1.33 -3.68 -0.16", "B -2.19 -0.54 1.64", "N 0.22 -1.50 -0.53"]}, "run_times": ["relaxation with r²SCAN+rVV10 in our DFT code (2 atoms): 4 s on 8 vCPUs (AMD EPYC).", "starting structures, relaxed by the learned potential PET-MAD-S 1.6 (72 atoms): 57 s on 4 vCPUs (AMD EPYC).", "r²SCAN+rVV10 relaxations in our DFT code, with searches for lower electronic states, 11 runs (72 to 73 atoms): 24 to 359 s each on 16 vCPUs (AMD EPYC).", "a search for resting places and paths, by the learned potential PET-MAD-S 1.6 (73 atoms): 749 s on 8 vCPUs (Intel Xeon).", "r²SCAN+rVV10 climbing elastic band in our DFT code, with a search for lower electronic states at its top, 2 runs (73 atoms): 674 to 871 s each on 16 vCPUs (AMD EPYC).", "single points in our DFT code, with searches for lower electronic states, by r²SCAN+rVV10, rev-vdW-DF2, RPBE, 4 runs (1 to 73 atoms): 66 to 146 s each on 16 vCPUs (AMD EPYC).", "HSE06+rVV10 single point in our DFT code, started from r²SCAN+rVV10's, with searches for lower electronic states, 4 runs (1 to 73 atoms): 17 to 32 s each on one H200.", "single points in our DFT code, with searches for lower electronic states, by r²SCAN+rVV10 (72 atoms): 63 s on 16 vCPUs (AMD EPYC).", "r²SCAN+rVV10 relaxation of the solid metal in our DFT code (1 atoms): 9 s on 8 vCPUs (AMD EPYC)."]}